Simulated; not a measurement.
{"formula": "YSc5N6", "space_group": "C2/m", "property": "point defect", "of": {"defect": "interstitial N"}, "method": {"name": "HSE06 supercell at one k-point, with the atoms held where r²SCAN left them after a search in PBEsol, and corrected for its size", "program": "VASP 6.6.1, with our DFT code for the band gap and the permittivities, our DFT code for the step to the valence-band top, and pydefect 0.10.1 for the correction", "known_error": "This sort of defect wasn't checked systematically, but donors' levels deeper than 0.1 eV were 0.3 eV from measured ones on average, and anion vacancies' 0.5 eV. Any check of this hybrid's levels against measurement, here or in the notes, used r²SCAN's step from the supercell's highest filled level to the valence-band top. None was repeated with the hybrid's own step, which is used here. That step is calculated in our DFT code, and is taken to be the same in VASP."}, "notes": ["Charges from +3 to −3 were calculated, in a supercell of 72 atoms whose images lie 9.7 Å apart. There, at one mean-value k-point, away from Γ, VASP relaxed 24 defect structures with PBEsol, and then, with r²SCAN, the best at each charge that the defect held. A relaxation stops, often at its first step in the second functional, once it is predicted to gain under 4 meV more in the first or 8 meV in the second, and that gain is counted. One that runs out of steps may have up to 50 meV left. The size correction (after Kumagai and Oba) uses a static permittivity of 61 to 68 by axis.", "Each charge's spin was chosen at a k-point that splits degenerate levels, and in PBEsol unless another came close there, so a higher one may be the true one. Only its likeliest places were calculated, so a lower one may have been missed. Only the nearest neighbours are listed, so longer bonds may be left out."], "caution": "Some of these results are doubtful; see the notes after them.", "structure": {"cell": {"a": 5.6, "b": 9.701, "c": 5.595, "beta": 109.46}, "sites": [["Y", "2a", 0, 0, 0], ["Sc", "2d", 0, 0.5, 0.5], ["Sc", "4g", 0, 0.3337, 0], ["Sc", "4h", 0, 0.1689, 0.5], ["N", "4i", 0.2582, 0, 0.7446], ["N", "8j", 0.2434, 0.3284, 0.7453]], "relaxed_in": "r²SCAN", "starting_structure": "a calculated one from the Alexandria database"}, "values": {"host_band_gap_eV": 0.95, "stable_charges": [1, -1], "transition_levels": [{"charges": "+1/-1", "above_valence_band_eV": 0.46, "below_conduction_band_eV": 0.49}]}, "ground_state": {"method": "r²SCAN", "program": "our DFT code", "energy_above_hull_meV_per_atom": 39, "magnetic_order": "none"}, "notes_on_the_results": {"notes": ["VASP then ran HSE06 on five of the defect's structures and on the perfect cell, with the atoms held. Those are the states that were stable in r²SCAN or might become so, and the hybrid hasn't tested any other charge. The valence-band top is the perfect cell's highest level, moved by HSE06's own step from its k-point to the true top, and the gap of 1.0 eV is HSE06's by our DFT code. The step from the perfect cell's highest filled level to the valence-band top is 0.50 eV, by two HSE06 runs in our DFT code on r²SCAN's structures: the perfect supercell at its one k-point, and the crystal's own cell on a k-mesh. Having only one k-point shifts that level, usually downwards through the exact exchange, and counting the step from it cancels that error.", "As the Fermi level rises through the gap, the defect's charge goes from +1 to −1. (+1/−1) lies 0.46 eV above the valence-band top and 0.49 eV below the conduction-band bottom. It takes more than one electron at once (negative U), and there the charge 0 lies 0.14 eV higher.", "Counting from the valence-band top, the study from r²SCAN's energies, in the same gap, has (+2/+1) at 0.08 eV; (+1/−1) at 0.45 eV. That study's figures are by VASP.", "At a charge of −1, it has 1 N at 1.30 Å. At a charge of +1, with two unpaired electrons and 64% of the atoms' spin on two N, it has 1 N at 1.25 Å.", "At a charge of +3, HSE06 leaves a force of 1.3 eV/Å, net of any in the perfect cell, on an atom of a localised state that misses being stable by 0.36 eV, so that state might gain up to some tenths of an eV by relaxing.", "The remaining notes are on the crystal's structure and ground state.", "In r²SCAN, a gap as narrow as this crystal's is often half the real one, or less."]}, "run_times": {"this_property": ["Our DFT code, r²SCAN single point (12 atoms, 4×4×4 k-mesh): 7 s on 4 vCPUs (Intel Xeon 6975P-C).", "Our DFT code, HSE06 single point with band energies (12 atoms, 5×5×5 k-mesh, bands at 2 k-points): 1.9 min on 16 vCPUs (Intel Xeon).", "Our DFT code, r²SCAN single point with band energies (12 atoms, 135 k-points, bands at 4 k-points): 12 s on 4 vCPUs (Intel Xeon 6975P-C).", "Our DFT code, r²SCAN DFPT Γ-point phonons, permittivity and Born charges with their ground state (12 atoms, 180 k-points, 8×8×8 k-mesh for the density and further k-points of its own for the field's response): 1.9 min on 16 vCPUs (AMD EPYC).", "pydefect, finite-size charge corrections, 32 runs: 1 to 3 s each on 4 vCPUs (AMD EPYC), summing to 47 s.", "Our DFT code, HSE06 single point of the perfect supercell for the step to the valence-band top (72 atoms, 1 k-point): 68 s on 16 vCPUs (Intel Xeon).", "Our DFT code, HSE06 single point with band edges for the step to the valence-band top (12 atoms, 150 k-points): 1.7 min on 16 vCPUs (Intel Xeon).", "Its runs, timed or not, include those on the perfect crystal, and the semilocal search for the defect's structures."]}}